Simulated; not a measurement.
{"property": "hyperfine couplings of a paramagnetic defect, as ESR and ENDOR would see them", "host": "β-Si₃N₄", "formula": "Si3N4", "defect": "Cd on a site of Si", "symbol": "Cd_Si", "charge": -1, "spin_S": "1/2", "method": "Every coupling is calculated by DFT, and not measured, in the plane-wave PAW program VASP 6.6.1 (a patched build), with the tensors as in Szász, Hornos, Marsman and Gali (Phys. Rev. B 88, 075202). Each is under its method's name: the screened hybrid HSE06; DD-PBE0, an unscreened hybrid with a share of 1/ε∞ = 0.248 of exact exchange (with ε∞ from r²SCAN in our DFT code); the meta-GGA r²SCAN; or the GGA PBEsol. With less exact exchange a trapped carrier tends to spread further. The cell has 168 sites, on r²SCAN's lattice from our DFT code, with the Γ point alone, a cutoff of 400 eV and the PAW files Cd_GW, N and Si_GW. The starting structure and the spin came from an earlier search over sites, shapes and spins, in r²SCAN and HSE06 in our DFT code. HSE06 relaxed it at that spin, aiming at forces under 0.05 eV/Å. Each method was then made self-consistent at that one structure and spin, from HSE06's orbitals. The contact term includes VASP's perturbative term for the core's polarisation at N, which VASP finds with a GGA's potential in every method. It leaves out the frozen core's polarisation at Cd and Si. The calculation is scalar-relativistic, with no spin–orbit coupling, and so has no g shift and no orbital term. It has no vibrations either. Nuclear spins, moments and abundances are from EasySpin's table, after Stone (IAEA INDC(NDS)-0658 and 0650).", "lab_check": "For nuclei other than transition-metal guests' own, the method passed its check against 73 measured couplings of 45 centres: HSE06's median error in a coupling's size was 7%, with 65 within 30%. DD-PBE0's was 7%, r²SCAN's 10% and PBEsol's 19%. HSE06's median error in 16 measured quadrupole couplings' sizes was 8%, and 58 of 71 centres had the point group of their source's model. Signs weren't checked, and many of the measured values were read from abstracts or from others' tables. Another 8 measured centres have no finished calculation.", "known_error": "In tests in HSE06 on a few centres, the largest coupling of the atom with the most spin changed by up to 7% in a cell twice as large (5 centres, in SiC, AlN, Si₃N₄ and HfO₂), by up to 3% with a higher cutoff and finer grids (9 centres), and by under 1% when relaxed further (10). In the first two of those tests, weaker couplings changed by up to 11% and 6%. All of those were at the Γ point. For five more centres in smaller cells of InGaZnO₄, In₂O₃ and ZnO, three of them at a mean-value point, the higher cutoff and finer grids changed none by over 4%. In narrower gaps the spin reaches further, and the errors are larger: for Se⁺ in Si, in PBEsol, 512 sites on a mesh changed the nearest Si's coupling by about 20%, and a weaker one by over a factor of two. Each PAW file was tested on a few small radicals or free ions, against all-electron X2C in PySCF in the same functional, with the coupling's operator by our own code. Each isotope below has VASP's error in a for the worst test with s-like spin, and for the worst with pure p or d spin, whose a comes from polarisation alone, where there was such a test. Those errors are percentages of the all-electron HSE06 value, and a positive one lies on the side away from zero. With p or d spin, much of r²SCAN's and PBEsol's difference from HSE06 in a is this error in the core's treatment, so b and the atoms' spins compare the functionals more fairly. The field gradients weren't tested in that way. Quadrupole couplings of B, Zn, Ga, Ge and In may be somewhat off. Searching 47 defects again, with three times the random moves, found a state that was over 0.1 eV lower at 5 of their 154 stable charges (3%), all in oxides.", "definitions": "Couplings are for H = S·A·I, with the state's whole spin S, and include the sign of the isotope's magnetic moment. The isotropic part a is the contact term. The axial part b is half of the dipolar principal value of largest size, so an axial tensor has a + 2b along its axis and a − b across it. At g = 2, 28.0 MHz splits a line by 1 mT. Vzz is the electric field gradient's principal value of largest size, and η is |Vxx − Vyy|/|Vzz|. In the methods other than HSE06, b and Vzz are from the principal values whose axes lie nearest to HSE06's. An atom's spin is the net spin, in electrons, of all the space that is nearer to it than to any other atom, so a vacancy's is shared among its neighbours. The parts by angular momentum are those within its PAW sphere, which misses much of a diffuse orbital and can take in some of a neighbour's. Places are in Å from the defect's middle. They and the axes are in the Cartesian frame of the primitive cell below. A small v is a vacancy.", "notes": ["The a of Cd is rough here, as it leaves out the core's polarisation. VASP's term for that is 12% of it in r²SCAN and 12% of it in PBEsol."], "structure_in_HSE06": {"in_words": "One Cd lies on a 4-fold site of Si, with 4 N at 2.04 to 2.14 Å.", "atoms_as_element_x_y_z_spin": ["Cd 0.00 0.00 0.00 0.01", "N 0.07 1.01 1.77 0.01", "N 0.08 1.01 -1.78 0.01", "N -1.53 -1.38 0.00 0.00", "N 1.65 -1.37 0.00 0.75"]}, "spin_on_all_atoms_by_element": {"HSE06": {"Cd": 0.01, "N": 0.98, "Si": 0.01}, "DD-PBE0": {"Cd": 0.01, "N": 0.98, "Si": 0.01}, "r²SCAN": {"Cd": 0.01, "N": 0.99, "Si": 0.01}, "PBEsol": {"Cd": 0.01, "N": 0.97, "Si": 0.02}}, "isotopes": {"¹¹¹Cd": {"I": "1/2", "γ/2π_MHz/T": -9.069, "natural_abundance_percent": 12.8, "tests_on_radicals": {"with s-like spin": {"all_electron_a_in_HSE06_MHz": -3658, "VASP's_error_percent": {"HSE06": -2, "r²SCAN": -4, "PBEsol": 2}}, "VASP's_error_in_b_in_HSE06_percent": 3}}, "¹⁴N": {"I": "1", "γ/2π_MHz/T": 3.078, "Q_barn": 0.02044, "natural_abundance_percent": 99.632, "tests_on_radicals": {"with s-like spin": {"all_electron_a_in_HSE06_MHz": 127, "VASP's_error_percent": {"HSE06": 2, "r²SCAN": 13, "PBEsol": 5}}, "with pure p spin": {"all_electron_a_in_HSE06_MHz": 26.2, "VASP's_error_percent": {"HSE06": 6, "r²SCAN": 67, "PBEsol": 22}}, "VASP's_error_in_b_in_HSE06_percent": 3}}, "²⁹Si": {"I": "1/2", "γ/2π_MHz/T": -8.465, "natural_abundance_percent": 4.6832, "tests_on_radicals": {"with s-like spin": {"all_electron_a_in_HSE06_MHz": -416, "VASP's_error_percent": {"HSE06": 1, "r²SCAN": -5, "PBEsol": 2}}, "with pure p spin": {"all_electron_a_in_HSE06_MHz": -145, "VASP's_error_percent": {"HSE06": 3, "r²SCAN": -15, "PBEsol": 8}}, "VASP's_error_in_b_in_HSE06_percent": -1}}}, "about_the_shells": "No symmetry was imposed on the runs. The approximate point group has those of the crystal's operations that keep the nearby atoms within 0.07 Å (0.2 Å in a flexible network, if its bonds match), and the main spins and their couplings within 15%, in HSE06 or on a mesh if one was run. Spins and tensors are averaged over it, since the supercell and its k-point often have less symmetry than the defect. Where they split like nuclei by more than that, the group found is too low. A shell is the nuclei of one element that lie about as far from the defect's middle and whose principal values match within about 5% of the largest, by symmetry or by chance. Its values are their mean, and its place, neighbours and axis are those of one of them. Only the defect's own atoms, those with the most spin and the most strongly coupled are given, and none that lies nearly as close to the defect's image in the next cell. The values are for one frozen structure, whose spin can be gathered on fewer atoms than ESR finds. A real centre that hops or tunnels between like distortions shows their average, and one on another of the host's sites may differ.", "approximate_point_group": "Cs", "shells": [{"nucleus": "¹¹¹Cd", "count": 1, "role": "the defect's own", "place_Å": "0.00 0.00 0.00", "from_the_nearest_atom_with_the_most_spin_Å": 2.14, "neighbours": "4 N at 2.04 to 2.14 Å", "spin_on_each_atom": {"HSE06": 0.006, "DD-PBE0": 0.006, "r²SCAN": 0.009, "PBEsol": 0.011}, "spin_in_its_sphere_in_HSE06": {"s": -0.003, "p": -0.006, "d": 0.012, "f": 0.001}, "isotropic_a_MHz": {"HSE06": 65.9, "DD-PBE0": 65.1, "r²SCAN": 63.8, "PBEsol": 58.0}, "axial_b_MHz": {"HSE06": 4.49, "DD-PBE0": 4.49, "r²SCAN": 5.78, "PBEsol": 6.33}, "principal_values_in_HSE06_MHz": [74.8, 64.6, 58.2], "axis_of_b_in_HSE06": "0.92 0.39 0.00"}, {"nucleus": "¹⁴N", "count": 1, "role": "the one with the most spin in HSE06", "place_Å": "1.65 -1.37 0.00", "neighbours": "2 Si at 1.73 Å and 1 Cd at 2.14 Å", "spin_on_each_atom": {"HSE06": 0.75, "DD-PBE0": 0.752, "r²SCAN": 0.694, "PBEsol": 0.561}, "spin_in_its_sphere_in_HSE06": {"s": 0.019, "p": 0.495}, "isotropic_a_MHz": {"HSE06": 26.3, "DD-PBE0": 25.9, "r²SCAN": 46.1, "PBEsol": 15.5}, "core's_part_of_a_in_HSE06_MHz": -36.1, "axial_b_MHz": {"HSE06": 36.3, "DD-PBE0": 36.5, "r²SCAN": 34.4, "PBEsol": 27.1}, "principal_values_in_HSE06_MHz": [98.9, -10.4, -9.57], "axis_of_b_in_HSE06": "0.00 0.00 1.00", "quadrupole_coupling_eQVzz/h_MHz": {"HSE06": 4.8, "DD-PBE0": 4.83, "r²SCAN": 4.33, "PBEsol": 3.19}, "η_in_HSE06": 0.61}, {"nucleus": "²⁹Si", "count": 1, "place_Å": "3.13 -0.49 0.00", "from_the_nearest_atom_with_the_most_spin_Å": 1.73, "neighbours": "4 N at 1.72 to 1.73 Å", "spin_on_each_atom": {"HSE06": 0.001, "DD-PBE0": 0.001, "r²SCAN": -0.002, "PBEsol": 0.003}, "spin_in_its_sphere_in_HSE06": {"s": -0.003, "p": -0.008, "d": 0.006}, "isotropic_a_MHz": {"HSE06": 29.5, "DD-PBE0": 29.5, "r²SCAN": 28.9, "PBEsol": 21.1}, "axial_b_MHz": {"HSE06": 0.18, "DD-PBE0": 0.18, "r²SCAN": 0.11, "PBEsol": 0.3}, "principal_values_in_HSE06_MHz": [29.9, 29.5, 29.2], "axis_of_b_in_HSE06": "-0.31 0.95 0.00"}, {"nucleus": "²⁹Si", "count": 1, "place_Å": "1.25 -3.06 0.00", "from_the_nearest_atom_with_the_most_spin_Å": 1.73, "neighbours": "4 N at 1.72 to 1.73 Å", "spin_on_each_atom": {"HSE06": 0.008, "DD-PBE0": 0.008, "r²SCAN": 0.005, "PBEsol": 0.009}, "spin_in_its_sphere_in_HSE06": {"s": -0.003, "p": -0.006, "d": 0.009}, "isotropic_a_MHz": {"HSE06": 28.0, "DD-PBE0": 27.9, "r²SCAN": 27.4, "PBEsol": 19.0}, "axial_b_MHz": {"HSE06": 0.51, "DD-PBE0": 0.51, "r²SCAN": 0.53, "PBEsol": 0.55}, "principal_values_in_HSE06_MHz": [29.0, 27.5, 27.3], "axis_of_b_in_HSE06": "0.74 -0.68 0.00"}, {"nucleus": "¹⁴N", "count": 2, "place_Å": "1.42 -1.18 -2.85", "from_the_nearest_atom_with_the_most_spin_Å": 2.87, "neighbours": "3 Si at 1.74 to 1.77 Å", "spin_on_each_atom": {"HSE06": 0.063, "DD-PBE0": 0.063, "r²SCAN": 0.072, "PBEsol": 0.081}, "spin_in_its_sphere_in_HSE06": {"s": 0.002, "p": 0.047}, "isotropic_a_MHz": {"HSE06": 4.43, "DD-PBE0": 4.38, "r²SCAN": 5.83, "PBEsol": 3.08}, "core's_part_of_a_in_HSE06_MHz": -3.58, "axial_b_MHz": {"HSE06": 3.75, "DD-PBE0": 3.71, "r²SCAN": 4.17, "PBEsol": 4.34}, "principal_values_in_HSE06_MHz": [11.9, 0.69, 0.68], "axis_of_b_in_HSE06": "0.01 0.00 1.00", "quadrupole_coupling_eQVzz/h_MHz": {"HSE06": -1.7, "DD-PBE0": -1.71, "r²SCAN": -1.62, "PBEsol": -1.45}, "η_in_HSE06": 0.06}, {"nucleus": "¹⁴N", "count": 2, "place_Å": "3.90 -0.94 1.47", "from_the_nearest_atom_with_the_most_spin_Å": 2.73, "neighbours": "3 Si at 1.72 to 1.74 Å", "spin_on_each_atom": {"HSE06": 0.023, "DD-PBE0": 0.023, "r²SCAN": 0.025, "PBEsol": 0.028}, "spin_in_its_sphere_in_HSE06": {"s": 0.001, "p": 0.018}, "isotropic_a_MHz": {"HSE06": 1.57, "DD-PBE0": 1.59, "r²SCAN": 1.81, "PBEsol": 0.74}, "core's_part_of_a_in_HSE06_MHz": -1.33, "axial_b_MHz": {"HSE06": 1.54, "DD-PBE0": 1.54, "r²SCAN": 1.66, "PBEsol": 1.67}, "principal_values_in_HSE06_MHz": [4.66, 0.03, 0.02], "axis_of_b_in_HSE06": "0.73 0.43 0.53", "quadrupole_coupling_eQVzz/h_MHz": {"HSE06": -2.31, "DD-PBE0": -2.31, "r²SCAN": -2.21, "PBEsol": -2.11}, "η_in_HSE06": 0.13}, {"nucleus": "²⁹Si", "count": 2, "place_Å": "0.01 -0.12 -2.96", "from_the_nearest_atom_with_the_most_spin_Å": 3.61, "neighbours": "4 N at 1.64 to 1.77 Å", "spin_on_each_atom": {"HSE06": 0.001, "DD-PBE0": 0.001, "r²SCAN": 0.001, "PBEsol": 0.002}, "spin_in_its_sphere_in_HSE06": {"p": -0.001, "d": 0.001}, "isotropic_a_MHz": {"HSE06": 3.21, "DD-PBE0": 3.19, "r²SCAN": 3.84, "PBEsol": 3.29}, "axial_b_MHz": {"HSE06": -0.34, "DD-PBE0": -0.34, "r²SCAN": -0.33, "PBEsol": -0.29}, "principal_values_in_HSE06_MHz": [3.61, 3.5, 2.54], "axis_of_b_in_HSE06": "0.39 -0.47 0.79"}, {"nucleus": "²⁹Si", "count": 2, "place_Å": "1.21 -2.91 -2.89", "from_the_nearest_atom_with_the_most_spin_Å": 3.3, "neighbours": "4 N at 1.73 to 1.74 Å", "spin_on_each_atom": {"HSE06": -0.001, "DD-PBE0": -0.001, "r²SCAN": -0.001, "PBEsol": 0.001}, "isotropic_a_MHz": {"HSE06": 2.59, "DD-PBE0": 2.56, "r²SCAN": 3.09, "PBEsol": 3.16}, "axial_b_MHz": {"HSE06": -0.47, "DD-PBE0": -0.47, "r²SCAN": -0.46, "PBEsol": -0.38}, "principal_values_in_HSE06_MHz": [3.11, 3.02, 1.66], "axis_of_b_in_HSE06": "0.02 0.51 0.86"}], "agreement_between_methods": {"about": "Each is against HSE06. The overlap is 1 − Σ|s − s′|/Σ(|s| + |s′|) over all atoms, and is 1 where their spins are the same. The counts and the mean are over the shells above that have a principal value of 5 MHz or more in HSE06, and the mean is of the changes' sizes, in the principal value whose axis lies nearest to that of HSE06's largest. DD-PBE0 has nearly HSE06's share of exact exchange in this host, so their agreement is little test.", "DD-PBE0": {"overlap_of_the_atoms'_spins": 1.0, "shells_with_the_same_sign_of_a": "5 of 5", "same_strongest_shell": true, "mean_change_in_the_largest_principal_value_percent": 0}, "r²SCAN": {"overlap_of_the_atoms'_spins": 0.94, "shells_with_the_same_sign_of_a": "5 of 5", "same_strongest_shell": true, "mean_change_in_the_largest_principal_value_percent": 8}, "PBEsol": {"overlap_of_the_atoms'_spins": 0.81, "shells_with_the_same_sign_of_a": "5 of 5", "same_strongest_shell": false, "mean_change_in_the_largest_principal_value_percent": 19}}, "host_crystal": {"space_group": "P6_3/m", "primitive_cell_Å": ["0.0000 0.0000 -2.9061", "3.8027 -6.5865 0.0000", "-7.6055 0.0000 0.0000"], "supercell_matrix": [[0, 2, 1], [0, 1, -1], [-4, -1, 0]], "nearest_image_Å": 13.2}, "run_times": ["a rough start in PBEsol or PBEsol+U, an HSE06 relaxation, and the couplings in HSE06 and then in the three other methods, in VASP (168 atoms): 3,973 s on 16 vCPUs (Intel Xeon)."]}